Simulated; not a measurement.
{"material": "amorphous Ge₂₃Te₆₀Se₁₇", "family": "infrared chalcogenide glasses", "design": {"base": "Te", "second": "Ge", "second_percent": 23, "third": "Se", "third_percent": 17, "fourth": null, "fourth_percent": 0}, "nominal_atomic_percent": {"Ge": 23.0, "Se": 17.0, "Te": 60.0}, "method": "One cell of this glass, which learned potentials quenched from the melt and DFT then relaxed. One cell's values scatter about the glass's. The melts were cooled under a load, which was chosen to bring six trial glasses near their measured densities. So fast a quench leaves more disorder than a real glass has, and the composition may really crystallise or unmix. VASP then calculated the cells in r²SCAN+rVV10 at one k-point, without spin. A cell counts as relaxed if no force is over 0.15 eV/Å. A learned potential proposes how the ions follow a strain or a field, and directions in which it slides are pinned. That can leave one cell's modulus a fifth too high. The moduli are Voigt's averages, an upper bound. Neighbours are counted within 0.4 Å of the sum of their covalent radii but not across four-membered rings, and their means are over the atoms. The mean bond length averages each kind of bond's median. The formation energy is from the elements' crystals and molecules, whose runs had their own cutoff and k-meshes, with no correction. The electrons' responses are plain r²SCAN's. The spectrum is of independent electrons on a finer mesh, with the empty bands raised by HSE06's shift. Tauc's line is fitted where α is 100,000 to 400,000 per cm. The index is at 1550 nm, from that spectrum alone. The index leaves out the defects' absorption, below the Tauc gap or under 0.25 eV in r²SCAN. A nearly gapless cell's index can be a fifth from the others'.", "check_against_measurements": {"summary": "Against measurements on chalcogenide films and glasses, this method's mean error, and its root-mean-square error in a change, were: density 3% low and 4% (32 cases, and 1 with no value); Young's modulus 14% low and 20% (32 cases); index 7% high and 11% (18 cases); dielectric constant κ 4% high and 24% (8 cases, and 2 with no value); Tauc gap 22% low and 29% (27 cases). Over amorphous materials of all sorts, they were 1% high and 2% for 50 bond lengths, and 1% high and 13% for 53 coordination numbers. Between like materials the Tauc gap did no better than predicting no change. There were too few cases to judge dielectric constant κ. No formation energy or thermal conductivity was compared.", "properties": {"density": {"bar": "met", "least_change_taken_as_resolved": "10%"}, "Young's modulus": {"bar": "missed, with an error in a change of 20%, against a bar of 13% and 44% for predicting no change", "least_change_taken_as_resolved": "22%"}, "refractive index": {"bar": "missed, with an error in a change of 11%, against a bar of 3.5% and 22% for predicting no change", "least_change_taken_as_resolved": "13%"}, "mean bond length": {"bar": "missed, with an error in a change of 2.7% among films, against a bar of 2% and 22% for predicting no change", "least_change_taken_as_resolved": "4%"}, "mean coordination number": {"bar": "missed, with an error in a change of 13% (15% among films), against a bar of 10% and 69% for predicting no change", "least_change_taken_as_resolved": "17%"}}, "failed": {"Tauc gap, between like materials": "an error in a change of 29%, against a bar of 9% and 24% for predicting no change"}}, "atoms_in_the_cell": {"Ge": 23, "Se": 17, "Te": 60}, "density_g_per_cm3": 5.172, "youngs_modulus_gpa": 16.84, "mean_coordination": 2.54, "mean_bond_length_angstrom": 2.628, "formation_energy_ev_per_atom": 0.014, "bulk_modulus_gpa": 14.55, "shear_modulus_gpa": 6.442, "failures": [], "structure_from_the_learned_potential": {"cubic_cell_side_angstrom": 15.009, "positions_angstrom": {"Ge": [[9.121, 13.796, 8.477], [5.799, 3.844, 1.861], [10.144, 1.985, 6.373], [5.498, 10.1, 3.513], [0.765, 2.285, 0.838], [3.43, 3.81, 8.215], [14.061, 10.212, 2.344], [8.221, 9.246, 5.96], [9.324, 7.033, 13.422], [9.675, 2.172, 9.848], [13.774, 11.665, 5.842], [6.842, 11.689, 8.827], [1.674, 5.255, 14.19], [9.564, 2.25, 13.472], [12.796, 2.855, 2.816], [0.874, 6.178, 6.849], [11.646, 12.672, 0.12], [3.432, 5.102, 4.263], [9.214, 10.705, 14.608], [14.546, 9.496, 7.818], [2.94, 6.722, 10.291], [10.565, 10.107, 3.571], [14.916, 8.739, 11.586]], "Se": [[12.562, 10.797, 7.697], [4.909, 6.133, 2.708], [0.664, 10.238, 5.835], [8.379, 2.488, 7.866], [11.835, 8.432, 4.956], [6.157, 11.937, 2.111], [9.39, 11.218, 5.481], [9.162, 11.532, 9.325], [13.688, 3.477, 0.695], [13.845, 7.218, 7.497], [9.682, 14.882, 10.489], [14.265, 13.956, 6.228], [7.19, 8.453, 3.931], [13.377, 10.989, 0.162], [6.849, 13.802, 7.724], [12.669, 11.758, 3.662], [2.371, 4.027, 1.144]], "Te": [[14.708, 6.841, 14.895], [4.363, 13.381, 3.273], [2.956, 7.628, 7.754], [5.56, 2.142, 13.003], [9.506, 12.4, 1.627], [14.287, 14.52, 10.287], [0.704, 0.429, 2.654], [13.156, 7.686, 2.936], [4.262, 0.708, 0.022], [8.285, 3.534, 11.565], [1.917, 12.21, 12.872], [4.099, 8.402, 11.88], [1.639, 11.145, 2.658], [11.986, 6.385, 10.494], [0.857, 3.784, 7.88], [4.011, 2.506, 3.653], [9.592, 7.319, 7.155], [1.951, 0.014, 10.075], [12.008, 3.841, 6.59], [8.116, 8.335, 11.461], [7.927, 6.569, 9.217], [11.346, 5.415, 12.981], [6.818, 0.512, 1.346], [10.563, 12.11, 12.827], [8.91, 1.869, 4.08], [10.423, 8.513, 0.251], [7.5, 5.449, 14.537], [8.511, 14.944, 14.246], [6.065, 9.572, 7.469], [12.809, 0.041, 0.014], [1.764, 14.26, 5.888], [3.359, 8.894, 2.445], [0.411, 6.28, 10.799], [7.7, 4.403, 3.737], [0.932, 9.131, 13.982], [2.807, 13.134, 8.186], [4.948, 11.554, 10.623], [11.582, 4.847, 3.875], [5.893, 2.705, 5.754], [11.051, 0.967, 2.094], [14.628, 2.17, 4.5], [2.623, 12.957, 0.487], [9.5, 3.834, 0.562], [4.304, 4.537, 10.507], [10.823, 14.466, 6.578], [14.233, 12.618, 12.395], [12.356, 9.056, 11.239], [1.158, 10.143, 9.789], [4.78, 5.47, 6.606], [11.969, 1.475, 12.644], [1.329, 1.109, 13.615], [5.556, 0.352, 10.961], [4.763, 11.503, 5.593], [4.038, 6.337, 13.776], [12.102, 3.007, 9.648], [0.734, 3.574, 12.381], [6.443, 13.063, 12.46], [4.298, 1.466, 7.68], [1.047, 6.194, 4.253], [6.846, 10.176, 13.925]]}}, "structure_relaxed_by_dft": {"cubic_cell_side_angstrom": 15.075, "positions_angstrom": {"Ge": [[9.19, 13.784, 8.473], [5.641, 3.888, 1.891], [10.111, 1.952, 6.388], [5.45, 9.908, 3.549], [0.713, 2.366, 0.877], [3.442, 3.987, 8.36], [14.176, 10.455, 2.356], [8.251, 9.168, 5.865], [9.35, 7.041, 13.406], [9.706, 2.068, 9.866], [13.897, 11.867, 5.875], [6.945, 11.637, 8.833], [1.631, 5.312, 14.277], [9.641, 2.15, 13.564], [12.802, 2.925, 2.844], [0.799, 6.383, 7.097], [11.661, 12.764, 0.121], [2.967, 4.733, 4.401], [9.34, 10.603, 14.673], [14.596, 9.716, 7.944], [2.972, 6.918, 10.508], [10.729, 10.081, 3.563], [14.92, 8.849, 11.685]], "Se": [[12.639, 11.066, 7.739], [4.565, 5.917, 2.911], [0.686, 10.409, 5.953], [8.332, 2.275, 7.934], [12.056, 8.546, 4.996], [6.161, 11.607, 1.999], [9.257, 11.199, 5.304], [9.277, 11.513, 9.29], [13.684, 3.53, 0.703], [13.854, 7.452, 7.789], [9.823, 14.84, 10.497], [14.434, 14.172, 6.164], [7.052, 8.198, 3.996], [13.411, 11.105, 0.154], [6.908, 13.763, 7.738], [12.741, 11.926, 3.704], [2.299, 4.1, 1.198]], "Te": [[14.652, 6.838, 14.914], [4.557, 13.187, 3.21], [2.967, 7.733, 7.958], [5.936, 2.158, 12.729], [9.512, 12.39, 1.579], [14.437, 14.698, 10.339], [0.607, 0.537, 2.698], [13.261, 7.995, 2.824], [4.296, 0.836, 0.002], [8.373, 3.52, 11.656], [1.97, 12.331, 12.985], [4.1, 8.597, 12.151], [1.733, 11.279, 2.654], [12.062, 6.383, 10.509], [0.837, 3.948, 8.034], [4.533, 1.899, 3.492], [9.672, 7.253, 6.989], [2.045, 0.011, 10.083], [11.926, 3.882, 6.536], [8.116, 8.282, 11.397], [8.036, 6.526, 9.087], [11.323, 5.331, 12.946], [6.809, 0.544, 1.307], [10.662, 12.095, 12.889], [8.872, 1.852, 4.082], [10.63, 8.413, 0.158], [7.538, 5.466, 14.579], [8.541, 14.917, 14.282], [6.178, 9.492, 7.489], [12.86, 0.07, 15.049], [1.879, 14.34, 5.869], [3.251, 8.91, 2.42], [0.431, 6.4, 10.958], [7.727, 4.38, 3.693], [0.818, 9.145, 14.128], [2.806, 13.184, 8.188], [5.046, 11.554, 10.622], [11.542, 4.892, 3.902], [5.853, 2.857, 5.748], [11.1, 1.012, 2.083], [14.707, 2.37, 4.506], [2.849, 13.297, 0.443], [9.49, 3.804, 0.559], [4.279, 4.682, 10.707], [10.804, 14.482, 6.501], [14.395, 12.874, 12.538], [12.345, 9.049, 11.303], [1.119, 10.323, 9.939], [4.571, 5.598, 6.585], [12.081, 1.494, 12.655], [1.311, 1.173, 13.744], [5.819, 0.202, 10.852], [4.876, 11.414, 5.603], [3.979, 6.525, 14.025], [12.086, 2.987, 9.671], [0.775, 3.59, 12.447], [6.556, 13.016, 12.476], [4.248, 1.632, 7.761], [1.024, 6.624, 4.6], [7.006, 9.927, 13.957]]}}, "run_times": ["melt and quench on a learned NEP in LAMMPS, and an anneal on PET-MAD-S 1.6, 6 runs (100 atoms): 1,023 to 1,561 s each on 4 vCPUs (AMD EPYC).", "r²SCAN+rVV10 relaxation in VASP, 6 runs (100 atoms): 924 to 3,063 s each on 16 vCPUs (AMD EPYC, Intel Xeon).", "r²SCAN response to a field in VASP, 2 runs (100 atoms): 3,524 to 11,043 s each on 16 vCPUs (AMD EPYC).", "r²SCAN+rVV10 force constants in VASP, 2 runs (100 atoms): 782 to 824 s each on 16 vCPUs (AMD EPYC).", "r²SCAN+rVV10 elastic constants in VASP, 6 runs (100 atoms): 967 to 1,757 s each on 16 vCPUs (AMD EPYC, Intel Xeon).", "HSE06 levels in VASP, 4 runs (100 atoms): 238 to 324 s each on 16 vCPUs (AMD EPYC).", "r²SCAN optical spectrum in VASP, 4 runs (100 atoms): 603 to 1,152 s each on 16 vCPUs (AMD EPYC).", "r²SCAN response to a field in VASP, with no result, 2 runs: 134 to 8,214 s each on 16 vCPUs (AMD EPYC)."]}